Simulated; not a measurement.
{"formula": "Ba12MgZn5", "space_group": "Immm", "property": "Bader charges", "method": {"name": "r²SCAN, with Bader's analysis of the density", "program": "our DFT code", "known_error": "In our tests on over 100 crystals, our DFT code's and VASP's mean charges of an element differed by 0.01 e in the median, and by about 0.3 e at most, in perchlorates, where our DFT code's match a calculation with all the electrons."}, "notes": ["Sites are numbered by element in the order of the structure's list, and are given only where an element's atoms differ by 0.05 e or more.", "A Bader charge is not an oxidation state: in a salt it's usually smaller, and in an alloy it also counts how the atoms share the space.", "Our own script averages the atoms' charges, and gives any maximum of the density on a bond between two like atoms of a non-metal or metalloid to those atoms.", "Electrons between the atoms, as in an electride, count as an atom's unless the density has a maximum there.", "The remaining notes are on the crystal's structure and ground state.", "r²SCAN can give a metal moments that are too large, or that the real one lacks, and can choose the wrong order."], "structure": {"cell": {"a": 11.351, "b": 11.868, "c": 12.147}, "sites": [["Ba", "8l", 0, 0.1777, 0.265], ["Ba", "8m", 0.3187, 0, 0.1687], ["Ba", "8n", 0.2276, 0.3277, 0], ["Mg", "2a", 0, 0, 0], ["Zn", "2c", 0.5, 0.5, 0], ["Zn", "4h", 0, 0.3389, 0.5], ["Zn", "4j", 0.5, 0, 0.3963]], "relaxed_in": "r²SCAN", "starting_structure": "a calculated one from the Alexandria database"}, "values": {"mean_charges_e": {"Ba": 0.79, "Mg": -1.62, "Zn": -1.42}, "charges_of_unlike_sites_e": {"Ba1": 0.72, "Ba2": 0.79, "Ba3": 0.86, "Zn1": -1.73, "Zn2": -1.41, "Zn3": -1.28}, "mean_basin_volumes_Å3": {"Ba": 42.0, "Mg": 71.1, "Zn": 44.8}, "electrons_outside_the_atoms_per_formula_unit": 0.73}, "ground_state": {"method": "r²SCAN", "program": "our DFT code", "energy_above_hull_meV_per_atom": 31, "magnetic_order": "ferromagnetic"}, "notes_on_the_results": {"notes": ["The density has maxima away from the nuclei, whose 0.73 electrons per formula unit belong to no atom.", "The basins leave out 2% of the cell, where the density is under 0.001 electrons per bohr³ or belongs to no atom."]}, "run_times": {"this_property": ["Our DFT code, r²SCAN single point with Bader charges (18 atoms, 108 k-points, spin-polarised): 4.6 min on 16 vCPUs (Intel Xeon)."]}}